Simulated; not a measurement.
{"series": "on hydroxylated β-Ga₂O₃(010), with 5.8 terminal OH and 5.8 bridging OH per nm²: first GaMe₃ binds at O–H and loses Me as CH₄; and in this step a molecule puts one oxygen into the grafted atom's bond to Me", "what_changes": "the molecule", "about": "These values are gathered from the members' own records, and the series may have further members that aren't given here. A pair of members is compared in the methods that have both. The methods disagree on it if two put it in opposite orders, each by more than any stated margin, and it's otherwise too close to tell if one is within that margin. Signs are counted likewise. A percentage is null where the mean size is within the margin. Agreement between methods doesn't show that they're right.", "quantities": [{"quantity": "the barrier from the lowest earlier minimum on the surface to the saddle, in eV", "methods_and_checks": ["Plane-wave PAW DFT on slabs in the DFT code, with no zero-point terms. A learned potential proposed the structures, r²SCAN+rVV10 converged them, and any other method is a single point on those. This sort of step hasn't been checked against measurements. Where 17 of our saddles' energies from the gas were set against experiments, mostly for small molecules on silicon and metals, r²SCAN+rVV10 was off by 0.38 eV on average (70% of their mean size), and too low in 16. On the same structures the error was 0.30 eV (55%) in rev-vdW-DF2, 0.28 eV (51%) in RPBE. RPBE has no dispersion term, so can put a state that dispersion binds, as it does a large adsorbed molecule, far too high. The methods' agreement is therefore also counted without it."], "members": [{"member": "H₂O₂", "r²SCAN+rVV10": 0.92, "HSE06-D3(BJ)": 1.46, "rev-vdW-DF2": 0.83, "RPBE": 1.04, "ωB97M-V": 1.7}, {"member": "N₂O", "r²SCAN+rVV10": 2.15, "HSE06-D3(BJ)": 2.43, "rev-vdW-DF2": 1.98, "RPBE": 2.02, "ωB97M-V": 2.42}], "agreement": {"margin": 0.03, "all methods but RPBE": {"on_each_member's_sign": {"agree": 2, "disagree": 0}, "on_each_pair's_order": {"agree": 1, "disagree": 0}}, "all methods": {"on_each_member's_sign": {"agree": 2, "disagree": 0}, "on_each_pair's_order": {"agree": 1, "disagree": 0}}, "HSE06-D3(BJ) against r²SCAN+rVV10": {"on_each_member's_sign": {"agree": 2, "disagree": 0}, "on_each_pair's_order": {"agree": 1, "disagree": 0}, "mean_difference": 0.41, "mean_absolute_difference_as_percent_of_the_mean_size": 26.7, "mean_absolute_difference_in_changes_between_members_as_percent_of_their_mean_size": 21.1}, "rev-vdW-DF2 against r²SCAN+rVV10": {"on_each_member's_sign": {"agree": 2, "disagree": 0}, "on_each_pair's_order": {"agree": 1, "disagree": 0}, "mean_difference": -0.13, "mean_absolute_difference_as_percent_of_the_mean_size": 8.5, "mean_absolute_difference_in_changes_between_members_as_percent_of_their_mean_size": 6.5}, "ωB97M-V against r²SCAN+rVV10": {"on_each_member's_sign": {"agree": 2, "disagree": 0}, "on_each_pair's_order": {"agree": 1, "disagree": 0}, "mean_difference": 0.525, "mean_absolute_difference_as_percent_of_the_mean_size": 34.2, "mean_absolute_difference_in_changes_between_members_as_percent_of_their_mean_size": 41.5}, "RPBE against r²SCAN+rVV10": {"on_each_member's_sign": {"agree": 2, "disagree": 0}, "on_each_pair's_order": {"agree": 1, "disagree": 0}, "mean_difference": -0.005, "mean_absolute_difference_as_percent_of_the_mean_size": 8.1, "mean_absolute_difference_in_changes_between_members_as_percent_of_their_mean_size": 20.3}}}, {"quantity": "the largest rise on the whole way from the reactants to the products, any desorption included, in eV", "methods_and_checks": ["Plane-wave PAW DFT on slabs in the DFT code, with no zero-point terms. A learned potential proposed the structures, r²SCAN+rVV10 converged them, and any other method is a single point on those. This sort of step hasn't been checked against measurements. Where 17 of our saddles' energies from the gas were set against experiments, mostly for small molecules on silicon and metals, r²SCAN+rVV10 was off by 0.38 eV on average (70% of their mean size), and too low in 16. On the same structures the error was 0.30 eV (55%) in rev-vdW-DF2, 0.28 eV (51%) in RPBE. RPBE has no dispersion term, so can put a state that dispersion binds, as it does a large adsorbed molecule, far too high. The methods' agreement is therefore also counted without it."], "members": [{"member": "H₂O₂", "r²SCAN+rVV10": 0.92, "HSE06-D3(BJ)": 1.46, "rev-vdW-DF2": 0.83, "RPBE": 1.04, "ωB97M-V": 1.7}, {"member": "N₂O", "r²SCAN+rVV10": 2.15, "HSE06-D3(BJ)": 2.43, "rev-vdW-DF2": 1.98, "RPBE": 2.34, "ωB97M-V": 2.42}], "agreement": {"margin": 0.03, "all methods but RPBE": {"on_each_member's_sign": {"agree": 2, "disagree": 0}, "on_each_pair's_order": {"agree": 1, "disagree": 0}}, "all methods": {"on_each_member's_sign": {"agree": 2, "disagree": 0}, "on_each_pair's_order": {"agree": 1, "disagree": 0}}, "HSE06-D3(BJ) against r²SCAN+rVV10": {"on_each_member's_sign": {"agree": 2, "disagree": 0}, "on_each_pair's_order": {"agree": 1, "disagree": 0}, "mean_difference": 0.41, "mean_absolute_difference_as_percent_of_the_mean_size": 26.7, "mean_absolute_difference_in_changes_between_members_as_percent_of_their_mean_size": 21.1}, "rev-vdW-DF2 against r²SCAN+rVV10": {"on_each_member's_sign": {"agree": 2, "disagree": 0}, "on_each_pair's_order": {"agree": 1, "disagree": 0}, "mean_difference": -0.13, "mean_absolute_difference_as_percent_of_the_mean_size": 8.5, "mean_absolute_difference_in_changes_between_members_as_percent_of_their_mean_size": 6.5}, "ωB97M-V against r²SCAN+rVV10": {"on_each_member's_sign": {"agree": 2, "disagree": 0}, "on_each_pair's_order": {"agree": 1, "disagree": 0}, "mean_difference": 0.525, "mean_absolute_difference_as_percent_of_the_mean_size": 34.2, "mean_absolute_difference_in_changes_between_members_as_percent_of_their_mean_size": 41.5}, "RPBE against r²SCAN+rVV10": {"on_each_member's_sign": {"agree": 2, "disagree": 0}, "on_each_pair's_order": {"agree": 1, "disagree": 0}, "mean_difference": 0.155, "mean_absolute_difference_as_percent_of_the_mean_size": 10.1, "mean_absolute_difference_in_changes_between_members_as_percent_of_their_mean_size": 5.7}}}, {"quantity": "the saddle's energy from the gas, in eV", "methods_and_checks": ["Plane-wave PAW DFT on slabs in the DFT code, with no zero-point terms. A learned potential proposed the structures, r²SCAN+rVV10 converged them, and any other method is a single point on those. This sort of step hasn't been checked against measurements. Where 17 of our saddles' energies from the gas were set against experiments, mostly for small molecules on silicon and metals, r²SCAN+rVV10 was off by 0.38 eV on average (70% of their mean size), and too low in 16. On the same structures the error was 0.30 eV (55%) in rev-vdW-DF2, 0.28 eV (51%) in RPBE. RPBE has no dispersion term, so can put a state that dispersion binds, as it does a large adsorbed molecule, far too high. The methods' agreement is therefore also counted without it."], "members": [{"member": "H₂O₂", "r²SCAN+rVV10": -0.15, "HSE06-D3(BJ)": 0.58, "rev-vdW-DF2": -0.04, "RPBE": 0.88, "ωB97M-V": 0.7}, {"member": "N₂O", "r²SCAN+rVV10": 1.74, "HSE06-D3(BJ)": 2.13, "rev-vdW-DF2": 1.69, "RPBE": 2.34, "ωB97M-V": 2.01}], "agreement": {"margin": 0.03, "all methods but RPBE": {"on_each_member's_sign": {"agree": 1, "disagree": 1}, "on_each_pair's_order": {"agree": 1, "disagree": 0}}, "all methods": {"on_each_member's_sign": {"agree": 1, "disagree": 1}, "on_each_pair's_order": {"agree": 1, "disagree": 0}}, "HSE06-D3(BJ) against r²SCAN+rVV10": {"on_each_member's_sign": {"agree": 1, "disagree": 1}, "on_each_pair's_order": {"agree": 1, "disagree": 0}, "mean_difference": 0.56, "mean_absolute_difference_as_percent_of_the_mean_size": 59.3, "mean_absolute_difference_in_changes_between_members_as_percent_of_their_mean_size": 18.0}, "rev-vdW-DF2 against r²SCAN+rVV10": {"on_each_member's_sign": {"agree": 2, "disagree": 0}, "on_each_pair's_order": {"agree": 1, "disagree": 0}, "mean_difference": 0.03, "mean_absolute_difference_as_percent_of_the_mean_size": 8.5, "mean_absolute_difference_in_changes_between_members_as_percent_of_their_mean_size": 8.5}, "ωB97M-V against r²SCAN+rVV10": {"on_each_member's_sign": {"agree": 1, "disagree": 1}, "on_each_pair's_order": {"agree": 1, "disagree": 0}, "mean_difference": 0.56, "mean_absolute_difference_as_percent_of_the_mean_size": 59.3, "mean_absolute_difference_in_changes_between_members_as_percent_of_their_mean_size": 30.7}, "RPBE against r²SCAN+rVV10": {"on_each_member's_sign": {"agree": 1, "disagree": 1}, "on_each_pair's_order": {"agree": 1, "disagree": 0}, "mean_difference": 0.815, "mean_absolute_difference_as_percent_of_the_mean_size": 86.2, "mean_absolute_difference_in_changes_between_members_as_percent_of_their_mean_size": 22.8}}}, {"quantity": "the adsorption energy, in eV", "methods_and_checks": ["Plane-wave PAW DFT on slabs in the DFT code, with no zero-point terms. A learned potential proposed the structures, r²SCAN+rVV10 converged them, and any other method is a single point on those. This sort of step hasn't been checked against measurements. Where 17 of our saddles' energies from the gas were set against experiments, mostly for small molecules on silicon and metals, r²SCAN+rVV10 was off by 0.38 eV on average (70% of their mean size), and too low in 16. On the same structures the error was 0.30 eV (55%) in rev-vdW-DF2, 0.28 eV (51%) in RPBE. RPBE has no dispersion term, so can put a state that dispersion binds, as it does a large adsorbed molecule, far too high. The methods' agreement is therefore also counted without it."], "members": [{"member": "H₂O₂", "r²SCAN+rVV10": -1.07, "HSE06-D3(BJ)": -0.88, "rev-vdW-DF2": -0.87, "RPBE": -0.16, "ωB97M-V": -1.0}, {"member": "N₂O", "r²SCAN+rVV10": -0.42, "HSE06-D3(BJ)": -0.3, "rev-vdW-DF2": -0.29, "RPBE": 0.31, "ωB97M-V": -0.41}], "agreement": {"margin": 0.03, "all methods but RPBE": {"on_each_member's_sign": {"agree": 2, "disagree": 0}, "on_each_pair's_order": {"agree": 1, "disagree": 0}}, "all methods": {"on_each_member's_sign": {"agree": 1, "disagree": 1}, "on_each_pair's_order": {"agree": 1, "disagree": 0}}, "HSE06-D3(BJ) against r²SCAN+rVV10": {"on_each_member's_sign": {"agree": 2, "disagree": 0}, "on_each_pair's_order": {"agree": 1, "disagree": 0}, "mean_difference": 0.155, "mean_absolute_difference_as_percent_of_the_mean_size": 20.8, "mean_absolute_difference_in_changes_between_members_as_percent_of_their_mean_size": 10.8}, "rev-vdW-DF2 against r²SCAN+rVV10": {"on_each_member's_sign": {"agree": 2, "disagree": 0}, "on_each_pair's_order": {"agree": 1, "disagree": 0}, "mean_difference": 0.165, "mean_absolute_difference_as_percent_of_the_mean_size": 22.1, "mean_absolute_difference_in_changes_between_members_as_percent_of_their_mean_size": 10.8}, "ωB97M-V against r²SCAN+rVV10": {"on_each_member's_sign": {"agree": 2, "disagree": 0}, "on_each_pair's_order": {"agree": 1, "disagree": 0}, "mean_difference": 0.04, "mean_absolute_difference_as_percent_of_the_mean_size": 5.4, "mean_absolute_difference_in_changes_between_members_as_percent_of_their_mean_size": 9.2}, "RPBE against r²SCAN+rVV10": {"on_each_member's_sign": {"agree": 1, "disagree": 1}, "on_each_pair's_order": {"agree": 1, "disagree": 0}, "mean_difference": 0.82, "mean_absolute_difference_as_percent_of_the_mean_size": 110.1, "mean_absolute_difference_in_changes_between_members_as_percent_of_their_mean_size": 27.7}}}, {"quantity": "the reaction energy, in eV", "methods_and_checks": ["Plane-wave PAW DFT on slabs in the DFT code, with no zero-point terms. A learned potential proposed the structures, r²SCAN+rVV10 converged them, and any other method is a single point on those. This sort of step hasn't been checked against measurements. Where 17 of our saddles' energies from the gas were set against experiments, mostly for small molecules on silicon and metals, r²SCAN+rVV10 was off by 0.38 eV on average (70% of their mean size), and too low in 16. On the same structures the error was 0.30 eV (55%) in rev-vdW-DF2, 0.28 eV (51%) in RPBE. RPBE has no dispersion term, so can put a state that dispersion binds, as it does a large adsorbed molecule, far too high. The methods' agreement is therefore also counted without it."], "members": [{"member": "H₂O₂", "r²SCAN+rVV10": -4.19, "HSE06-D3(BJ)": -4.07, "rev-vdW-DF2": -3.94, "RPBE": -3.57, "ωB97M-V": -4.24}, {"member": "N₂O", "r²SCAN+rVV10": -3.38, "HSE06-D3(BJ)": -3.4, "rev-vdW-DF2": -3.13, "RPBE": -2.77, "ωB97M-V": -3.99}], "agreement": {"margin": 0.03, "all methods but RPBE": {"on_each_member's_sign": {"agree": 2, "disagree": 0}, "on_each_pair's_order": {"agree": 1, "disagree": 0}}, "all methods": {"on_each_member's_sign": {"agree": 2, "disagree": 0}, "on_each_pair's_order": {"agree": 1, "disagree": 0}}, "HSE06-D3(BJ) against r²SCAN+rVV10": {"on_each_member's_sign": {"agree": 2, "disagree": 0}, "on_each_pair's_order": {"agree": 1, "disagree": 0}, "mean_difference": 0.05, "mean_absolute_difference_as_percent_of_the_mean_size": 1.8, "mean_absolute_difference_in_changes_between_members_as_percent_of_their_mean_size": 17.3}, "rev-vdW-DF2 against r²SCAN+rVV10": {"on_each_member's_sign": {"agree": 2, "disagree": 0}, "on_each_pair's_order": {"agree": 1, "disagree": 0}, "mean_difference": 0.25, "mean_absolute_difference_as_percent_of_the_mean_size": 6.6, "mean_absolute_difference_in_changes_between_members_as_percent_of_their_mean_size": 0.0}, "ωB97M-V against r²SCAN+rVV10": {"on_each_member's_sign": {"agree": 2, "disagree": 0}, "on_each_pair's_order": {"agree": 1, "disagree": 0}, "mean_difference": -0.33, "mean_absolute_difference_as_percent_of_the_mean_size": 8.7, "mean_absolute_difference_in_changes_between_members_as_percent_of_their_mean_size": 69.1}, "RPBE against r²SCAN+rVV10": {"on_each_member's_sign": {"agree": 2, "disagree": 0}, "on_each_pair's_order": {"agree": 1, "disagree": 0}, "mean_difference": 0.615, "mean_absolute_difference_as_percent_of_the_mean_size": 16.2, "mean_absolute_difference_in_changes_between_members_as_percent_of_their_mean_size": 1.2}}}]}